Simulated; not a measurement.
{"formula": "CoRh5Zn4", "space_group": "P4/mmm", "property": "Bader charges", "method": {"name": "r²SCAN, with Bader's analysis of the density", "program": "our DFT code", "known_error": "In our tests on over 100 crystals, our DFT code's and VASP's mean charges of an element differed by 0.01 e in the median, and by about 0.3 e at most, in perchlorates, where our DFT code's match a calculation with all the electrons."}, "notes": ["A Bader charge is not an oxidation state: in a salt it's usually smaller, and in an alloy it also counts how the atoms share the space.", "Our own script averages the atoms' charges, and gives any maximum of the density on a bond between two like atoms of a non-metal or metalloid to those atoms.", "Electrons between the atoms, as in an electride, count as an atom's unless the density has a maximum there.", "The remaining notes are on the crystal's structure and ground state.", "r²SCAN puts the magnetic metals Cr, Fe and Co too low in energy beside many of their compounds, so one that has been made can seem unstable, most of all where that element is among its competing phases.", "r²SCAN can give a metal moments that are too large, or that the real one lacks, and can choose the wrong order."], "caution": "The crystal's structure or ground state is in some doubt; see the notes after the results.", "values": {"mean_charges_e": {"Co": 0.5, "Rh": -0.46, "Zn": 0.45}, "mean_basin_volumes_Å3": {"Co": 10.2, "Rh": 16.1, "Zn": 10.5}}, "structure": {"cell": {"a": 2.985, "c": 14.882}, "sites": [["Co", "1a", 0, 0, 0], ["Rh", "1d", 0.5, 0.5, 0.5], ["Rh", "2h", 0.5, 0.5, 0.0967], ["Rh", "2h", 0.5, 0.5, 0.2993], ["Zn", "2g", 0, 0, 0.2006], ["Zn", "2g", 0, 0, 0.4001]], "relaxed_in": "r²SCAN", "starting_structure": "a calculated one from the Alexandria database"}, "ground_state": {"method": "r²SCAN", "program": "our DFT code", "energy_above_hull_meV_per_atom": 4, "magnetic_order": "antiferromagnetic"}, "notes_on_the_results": {"notes": ["The remaining notes are on the crystal's structure and ground state.", "The ground state leaves out spin–orbit coupling, which is strong on Rh, and can change or remove the moments, and with them the order and any gap."]}, "run_times": {"this_property": ["Our DFT code, r²SCAN single point with Bader charges (20 atoms, 576 k-points, spin-polarised): 97 s on 16 vCPUs (AMD EPYC)."]}}